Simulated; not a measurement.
{"formula": "GdCu2Si2", "space_group": "I4/mmm", "property": "magnetic moments under pressure", "method": {"name": "r²SCAN, from cells of slightly less and more volume with the shape and atoms relaxed, at 0 K", "program": "dft", "known_error": "In our tests of r²SCAN on three strongly magnetic metals, the net moment's fall with pressure was within 12% of the measured one in two of them, but three times too small in YFe₂, and in 29 crystals whose d ln m/d ln V was 1 or more, another meta-GGA found no magnetic order in half, and typically differed by a factor of two in the rest."}, "notes": ["The remaining notes are on the crystal's structure and ground state.", "r²SCAN can choose the wrong magnetic order in a metal."], "structure": {"cell": {"a": 3.991, "c": 9.901}, "sites": [["Gd", "2a", 0, 0, 0], ["Cu", "4d", 0, 0.5, 0.25], ["Si", "4e", 0, 0, 0.3807]], "relaxed_in": "r²SCAN", "starting_structure": "a calculated one from the Materials Project"}, "values": {"log_moment_slope_with_log_volume": 0.02, "hydrostatic_bulk_modulus_GPa": 123}, "ground_state": {"method": "r²SCAN", "program": "dft", "energy_above_hull_meV_per_atom": 0, "magnetic_order": "antiferromagnetic"}, "notes_on_the_results": {"notes": ["With 2% less and more volume (steps of 0.02 in ln V), and the shape and atoms relaxed, in the same magnetic order, the pressure changes by +2.56 and −2.34 GPa, which is a bulk modulus of 123 GPa. Each 1% of volume changes a by 0.35% and c by 0.30%.", "The integral of the spin density's size, which is 1.46 μB per atom, changes by −0.03% when squeezed and by +0.03% when stretched, so d ln m/d ln V is 0.02."]}, "run_times": {"this_property": ["r²SCAN relaxation in a fixed cell, 7 runs (10 atoms, 600 k-points, spin-polarised): from 22 s (1 step) to 39 s (4 steps) on 16 vCPUs (AMD EPYC), summing to 3.6 min."]}}